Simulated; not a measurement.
{"formula": "Fe3Al2Si3", "space_group": "P-1", "property": "Seebeck coefficient against doping and temperature", "of": {"carriers": "electrons"}, "method": {"name": "Boltzmann equation at a constant relaxation time, on HSE06's bands with spin–orbit coupling, as our own script fitted them to its levels and r²SCAN's", "program": "The DFT code and BoltzTraP2 26.3.1", "known_error": "In our tests on 16 doped crystals with gaps under 1 eV in r²SCAN, it missed 66 measured coefficients by 20 μV/K in the median, and nine in ten by under 70."}, "notes": ["BoltzTraP2 interpolated the bands from 536 k-points that symmetry leaves distinct, and misses further points near the edges by about 1 meV.", "In an intermetallic compound of a transition metal, HSE06 can make the gap far too wide.", "Each mass is that of one parabolic band with as many electrons and the same conductivity or Seebeck coefficient. Those are of the electrons alone, and count the undoped crystal's own among them.", "The values without an axis are for grains of all orientations side by side. In so low a symmetry the axes are the conductivity's principal ones, which are found anew at each doping and temperature.", "While one sign of carrier conducts, the coefficient depends on how the relaxation time changes with energy, and not on its length. The second set of values has scattering in proportion to the density of states, which in doped crystals missed measurements by more, nearly always falling short, and sometimes had the wrong sign.", "Doping only moves the Fermi level in the static crystal's bands, which is crude at 10²¹ per cm³. Phonon drag and polarons are left out, and whether the crystal can be so doped or so heated isn't calculated.", "The remaining notes are on the crystal's structure and ground state.", "In an intermetallic compound, boride, carbide or silicide of a transition metal, the gap in r²SCAN can be too wide as well as too narrow."], "caution": "Some of these results are doubtful; see the notes after them.", "values": {"net_doping_per_cm3": [1e+18, 1e+19, 1e+20, 1e+21], "seebeck_coefficient_microvolt_per_K": {"300 K": [-773, -575, -378, -188], "600 K": [-824, -640, -441, -244], "900 K": [401, -477, -477, -281]}, "seebeck_coefficient_with_scattering_by_density_of_states_microvolt_per_K": {"300 K": [-687, -489, -295, -138], "600 K": [-544, -608, -414, -226], "900 K": [578, 366, -431, -276]}, "seebeck_coefficient_by_axis_microvolt_per_K": {"best conducting": {"300 K": [-783, -584, -387, -194], "600 K": [-833, -639, -441, -242], "900 K": [532, -587, -470, -272]}, "second": {"300 K": [-760, -562, -366, -178], "600 K": [-813, -629, -431, -234], "900 K": [370, -438, -470, -276]}, "third": {"300 K": [-774, -576, -379, -193], "600 K": [-814, -668, -470, -276], "900 K": [119, -262, -514, -325]}}, "conductivity_over_relaxation_time_1e18_per_ohm_m_s": {"300 K": [0.0056, 0.056, 0.56, 5.1], "600 K": [0.0042, 0.042, 0.42, 4.0], "900 K": [0.038, 0.042, 0.36, 3.5]}, "conductivity_over_relaxation_time_by_axis_1e18_per_ohm_m_s": {"best conducting": {"300 K": [0.0087, 0.087, 0.86, 8.1], "600 K": [0.0067, 0.067, 0.67, 6.4], "900 K": [0.055, 0.061, 0.56, 5.5]}, "second": {"300 K": [0.0063, 0.063, 0.62, 5.5], "600 K": [0.0043, 0.043, 0.43, 4.0], "900 K": [0.037, 0.042, 0.35, 3.4]}, "third": {"300 K": [0.0019, 0.019, 0.19, 1.7], "600 K": [0.0016, 0.016, 0.16, 1.5], "900 K": [0.021, 0.023, 0.16, 1.6]}}, "undoped_seebeck_coefficient_microvolt_per_K": {"600 K": 722, "900 K": 497}, "undoped_seebeck_coefficient_with_scattering_by_density_of_states_microvolt_per_K": {"600 K": 830, "900 K": 553}, "undoped_seebeck_coefficient_by_axis_microvolt_per_K": {"best conducting": {"600 K": 832, "900 K": 562}, "second": {"600 K": 700, "900 K": 490}, "third": {"600 K": 388, "900 K": 303}}, "undoped_conductivity_over_relaxation_time_1e18_per_ohm_m_s": {"600 K": 0.0012, "900 K": 0.05}, "undoped_conductivity_over_relaxation_time_by_axis_1e18_per_ohm_m_s": {"best conducting": {"600 K": 0.0019, "900 K": 0.078}, "second": {"600 K": 0.0012, "900 K": 0.049}, "third": {"600 K": 0.00056, "900 K": 0.024}}, "undoped_carriers_of_each_sign_per_cm3": {"600 K": 2.6e+16, "900 K": 1.2e+18}, "fermi_level_above_the_conduction_band_bottom_eV": {"300 K": [-0.17, -0.11, -0.05, 0.02], "600 K": [-0.39, -0.27, -0.15, -0.03], "900 K": [-0.59, -0.45, -0.28, -0.09]}, "conductivity_mass_in_electron_masses": {"300 K": [5.0, 5.0, 5.0, 5.5], "600 K": [6.7, 6.7, 6.8, 7.1], "900 K": [7.8, 7.8, 7.9, 8.1]}, "seebeck_mass_in_electron_masses": {"300 K": [8.7, 8.7, 8.8, 8.7], "600 K": [7.2, 7.2, 7.2, 7.0], "900 K": [6.4, 6.4, 6.4, 6.3]}, "highest_power_factor_over_relaxation_time_1e10_W_per_m_K2_s": {"300 K": 18, "600 K": 24, "900 K": 28}, "doping_at_that_power_factor_per_cm3": {"300 K": 1e+21, "600 K": 1e+21, "900 K": 1e+21}, "seebeck_coefficient_at_that_power_factor_microvolt_per_K": {"300 K": -188, "600 K": -244, "900 K": -281}, "gap_of_these_bands_eV": 1.0}, "structure": {"cell": {"a": 4.561, "b": 6.27, "c": 7.392, "alpha": 101.85, "beta": 106.78, "gamma": 100.58}, "sites": [["Fe", "2i", 0.0393, 0.2914, 0.4143], ["Fe", "2i", 0.1345, 0.3181, 0.0569], ["Fe", "2i", 0.3645, 0.028, 0.2328], ["Al", "2i", 0.0503, 0.6443, 0.272], ["Al", "2i", 0.4135, 0.6749, 0.0512], ["Si", "2i", 0.1802, 0.9771, 0.8876], ["Si", "2i", 0.2752, 0.0411, 0.5322], ["Si", "2i", 0.4582, 0.587, 0.6521]], "relaxed_in": "r²SCAN", "starting_structure": "a measured one from the Crystallography Open Database"}, "ground_state": {"method": "r²SCAN", "program": "dft", "energy_above_hull_meV_per_atom": 0, "magnetic_order": "none"}, "notes_on_the_results": {"notes": ["The bands are r²SCAN's, corrected by a fit to HSE06's own levels at 68 k-points. Near the edges the fit misses a point that is left out of it by about 20 meV, on average.", "The bands have a gap of 1.00 eV, against a gap of 0.41 eV in r²SCAN with spin–orbit coupling. HSE06 was made self-consistent on a thin k-mesh, which can widen a narrow gap by about 0.05 eV.", "Within 0.3 eV of their bottom, the conduction bands have minima at the zone-boundary point k = (−0.5, 0.5, 0.5) (one valley), at the zone-boundary point k = (0, 0.5, 0) (one valley, 0.02 eV higher), at the zone-boundary point k = (0, 0.5, −0.5) (one valley, 0.13 eV higher), at the zone-boundary point k = (−0.5, 0.5, 0.5) (one valley, 0.16 eV higher) and further off at other points. Here k is in the reciprocal axes of the conventional cell. Near the conduction band's bottom the fit misses one of HSE06's own levels by 86 meV, so a valley there may be only the fit's, and the electrons' masses and coefficients may be well off. Valleys with a barrier of under 15 meV between them count as one.", "The undoped crystal's own electrons and holes change the coefficient by 10 μV/K or more up to 10¹⁸ per cm³ at 600 K and up to 10¹⁹ at 900 K, and the second set's often at heavier doping and lower temperature too. Those values, of which some even have their sign reversed, hang on the gap, and on giving electrons and holes the same relaxation time.", "The undoped values hang on the gap, and the coefficient above all on the assumption that electrons and holes have the same relaxation time. At 600 K they hold only for a perfect crystal, since a real one's defects can outnumber so few carriers. At 600 K the coefficient can be tens of μV/K off, since the sums count no state over 18 kT from the Fermi level. At 300 K the gap is too wide for the sums to give them.", "The highest power factor is sought among the dopings of 10¹⁷ to 10²¹ per cm³ that give the coefficient the carriers' own sign, and leave the Fermi level within 0.5 eV of the gap. At 300, 600 and 900 K it is still rising at one of those limits."]}, "run_times": {"this_property": ["r²SCAN+SOC single point with band energies, 9 runs (16 atoms, 112 k-points): from 62 s (bands at 14 k-points) to 4.2 min (bands at 99 k-points) on 16 vCPUs, summing to 20 min.", "Gaussian-process model of a hybrid's correction to the bands, 5 runs: 3 to 4 s each on 4 vCPUs (Intel Xeon), summing to 17 s.", "HSE06+SOC single point with band energies, 4 runs (16 atoms, 24 k-points, light settings): from 6.9 min (bands at 12 k-points) to 25 min (bands at 18 k-points) on 16 vCPUs, summing to 62 min.", "BoltzTraP2, band interpolation and Boltzmann transport (16 atoms, 10 bands, 536 irreducible k-points): 11 s on 4 vCPUs (Intel Xeon).", "BoltzTraP2, band interpolation and search for valleys (16 atoms, 10 bands, 536 irreducible k-points): 7 s on 4 vCPUs (Intel Xeon).", "Together these used 22 vCPU-hours."]}}